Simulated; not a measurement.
{"formula": "La4Zn2In", "space_group": "R-3m", "property": "plasma frequency and Fermi velocity", "method": {"name": "r²SCAN", "program": "The DFT code and BoltzTraP2 26.3.1", "known_error": "In our tests on 28 metals, its plasma frequencies missed the measured ones by 13% in the median and were mostly too high, most of all in the magnets Fe and FeSn, at 1.7 and 2.6 times the measured."}, "notes": ["BoltzTraP2 interpolated the bands from 420 irreducible k-points. The sums over the Fermi surface are at 300 K, without spin–orbit coupling. The plasma frequency is Drude's, unscreened. All electrons are taken to have one mean free path λ, which isn't calculated. Correlations that make electrons heavier are left out.", "These are the figures of the magnetic order that is given, and can change much with that order."], "caution": "The crystal's structure or ground state is in some doubt; see the notes after the results.", "values": {"plasma_frequency_eV": 2.08, "rms_fermi_velocity_1e5_m_per_s": 2.5, "resistivity_times_mean_free_path_1e-16_ohm_m2": 31.1, "lowest_plasma_frequency_eV": 1.85, "highest_plasma_frequency_eV": 2.19, "resistivity_times_mean_free_path_along_best_axis_1e-16_ohm_m2": 28.1, "resistivity_times_mean_free_path_along_worst_axis_1e-16_ohm_m2": 39.6}, "structure": {"cell": {"a": 5.307, "c": 25.651}, "sites": [["La", "6c", 0, 0, 0.1336], ["La", "6c", 0, 0, 0.3857], ["Zn", "6c", 0, 0, 0.2562], ["In", "3a", 0, 0, 0]], "relaxed_in": "r²SCAN", "starting_structure": "a calculated one from the Alexandria database"}, "ground_state": {"method": "r²SCAN", "program": "dft", "energy_above_hull_meV_per_atom": 95, "magnetic_order": "antiferromagnetic", "kind_of_order_is_decided_in_this_method": false}, "notes_on_the_results": {"notes": ["The plasma frequency is 2.19 eV in the ab plane and 1.85 along c, with a root mean square of 2.08. On their own k-mesh, these sums have 0.79 states per eV and atom at the Fermi level.", "The resistivity times λ is 28.1 × 10⁻¹⁶ Ω m² in the ab plane and 39.6 along c, with a harmonic mean of 31.1.", "The remaining notes are on the crystal's structure and ground state.", "The magnetic order is undecided, since the lowest states are too close to rank with confidence. DFT often gives a metal weak moments that the real one lacks, so this one's may not be real."]}, "run_times": {"this_property": ["r²SCAN single point with band energies, 7 runs (14 atoms, 256 k-points, spin-polarised): from 28 s (bands at 24 k-points) to 3.3 min (bands at 420 k-points) on 16 vCPUs (AMD EPYC), summing to 13 min.", "BoltzTraP2, band interpolation and Boltzmann transport, 4 runs (14 atoms): from 4 s (24 bands, 24 irreducible k-points) to 6 s (26 bands, 420 irreducible k-points) on 4 vCPUs (AMD EPYC), summing to 18 s.", "Together these used 3.4 vCPU-hours."]}}